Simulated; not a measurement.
{"formula": "Zr2FePd", "space_group": "P4/mmm", "property": "relaxed structure and formation energy", "method": {"name": "r²SCAN", "program": "dft", "known_error": "On magnetic metals in our tests, it missed measured formation enthalpies by 0.08 eV per atom and volumes by 2% on average. Its competing phases and elements may have used any of our builds. Put on one zero, their energies agreed within 0.13 meV per atom in nine of ten, but about one magnetic run in fifty ended in another state."}, "notes": ["A learned potential took the relaxation's first steps, and DFT finished it. No distortion of lower symmetry was looked for, except any that an order of spins or orbitals brings, so the crystal may be unstable against one.", "The hull is built from a list of measured and predicted phases of these elements, in the same method. Most of those were relaxed by a learned potential and then loosely by DFT, which in a few left the potential's cell as it was.", "In our tests the cohesive energies of 22 transition metals missed by 0.4 eV per atom on average, and a compound carries its elements' errors in proportion.", "The states at the Fermi level are averaged over about 0.1 eV.", "The formation energy is relative to ω-Zr (lower in r²SCAN than its usual form), ferromagnetic bcc Fe and fcc Pd (ferromagnetic in r²SCAN, unlike the real metal; the moments lower that metal by about 10 meV per Pd atom).", "Our list of phases has no other structure of this formula, so none was compared.", "r²SCAN puts the magnetic metals Cr, Fe and Co too low in energy beside many of their compounds, so one that has been made can seem unstable, most of all where that element is among its competing phases. In our tests, the formation energies of CoSb, Co₂P, Zr₂Co, HfCo₂, FeGe, FeSi and Cr₃Si lay about 0.1 to 0.2 eV per atom above measured ones, but those of Pt's alloys with Cr or Fe (CrPt₃, FePt, FePt₃ and Fe₃Pt) lay about as far below.", "r²SCAN can give a metal moments that are too large, or that the real one lacks, and can choose the wrong order."], "structure": {"cell": {"a": 3.249, "c": 6.675}, "sites": [["Zr", "2g", 0, 0, 0.2345], ["Fe", "1c", 0.5, 0.5, 0], ["Pd", "1d", 0.5, 0.5, 0.5]], "relaxed_in": "r²SCAN", "before_relaxation": {"source": "a calculated one from the Alexandria database", "space_group": "P4/mmm", "cell": {"a": 3.21, "c": 6.822}, "sites": [["Zr", "2g", 0, 0, 0.2303], ["Fe", "1c", 0.5, 0.5, 0], ["Pd", "1d", 0.5, 0.5, 0.5]]}}, "values": {"formation_energy_eV_per_atom": -0.367, "energy_above_hull_meV_per_atom": 61, "cohesive_energy_eV_per_atom": 5.4, "band_gap_eV": 0.0, "states_at_fermi_level_per_eV_per_atom": 0.66, "unenhanced_sommerfeld_coefficient_mJ_per_K2_per_mol_of_atoms": 1.56, "density_g_per_cm3": 8.12, "volume_Å3_per_atom": 17.62, "magnetic_order": "antiferromagnetic", "kind_of_order_is_decided_in_this_method": true, "net_moment_μB_per_formula_unit": 0.0, "dimensions_of_bonding": 3, "is_polar": false, "nearest_neighbours_Å": {"Zr–Fe": 2.78, "Zr–Pd": 2.9}, "neighbours": {"Zr": "4 Fe at 2.78 Å, 4 Pd at 2.90 Å and 6 Zr (1 at 3.13, 4 at 3.25 and 1 at 3.54 Å)", "Fe": "8 Zr at 2.78 Å, 4 Fe at 3.25 Å and 2 Pd at 3.34 Å", "Pd": "8 Zr at 2.90 Å, 4 Pd at 3.25 Å and 2 Fe at 3.34 Å"}, "lowest_mixture_of_other_formulas": [{"formula": "ZrFe2", "space_group": "Fd-3m", "share_of_atoms": 0.375, "formation_energy_eV_per_atom": -0.199, "structure_is_from": "the Materials Project"}, {"formula": "Zr2Pd", "space_group": "I4/mmm", "share_of_atoms": 0.375, "formation_energy_eV_per_atom": -0.49, "structure_is_from": "the Materials Project"}, {"formula": "ZrPd", "space_group": "Cmcm", "share_of_atoms": 0.25, "formation_energy_eV_per_atom": -0.68, "structure_is_from": "the Materials Project"}], "energy_above_that_mixture_meV_per_atom": 61}, "run_times": {"relaxation_and_ground_state": ["The learned potential PET-OMat, first guess at the structure, which DFT may not use (4 atoms): 6 s on 4 vCPUs (AMD EPYC).", "r²SCAN single point, 14 runs: from 6 s (4 atoms, 432 k-points, light settings) to 41 s (16 atoms, 128 k-points, spin-polarised, light settings) on 4 vCPUs (Intel Xeon), summing to 4.3 min.", "r²SCAN single point, 2 runs (spin-polarised): 25 s (16 atoms, 108 k-points, light settings) and 29 s (8 atoms, 1,536 k-points) on 16 vCPUs (Intel Xeon).", "r²SCAN relaxation, 2 runs (4 atoms, spin-polarised): 16 s (512 k-points, 4 steps) and 27 s (576 k-points, 7 steps) on 4 vCPUs (Intel Xeon).", "r²SCAN relaxation, 5 runs (spin-polarised): from 8 s (8 atoms, 256 k-points, 4 steps) to 52 s (8 atoms, 1,536 k-points, 4 steps) on 16 vCPUs, summing to 1.9 min.", "r²SCAN single point, 2 runs (4 atoms, spin-polarised, light settings): 16 s (400 k-points) and 17 s (384 k-points) on 4 vCPUs (Intel Xeon).", "r²SCAN single point with band energies (8 atoms, 1,536 k-points, bands at 169 k-points, spin-polarised): 40 s on 16 vCPUs (Intel Xeon).", "Together these used 78 vCPU-minutes."]}}